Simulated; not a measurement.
{"formula": "Ba2AuIn5", "space_group": "Cmcm", "property": "electric field gradients and quadrupole couplings", "method": {"name": "r²SCAN", "program": "dft", "known_error": "These runs use's own PAW data, which differ from the ground state's."}, "notes": ["The gradients are for atoms at rest. Vzz is the tensor's principal value of largest size. A coupling is the size of eQVzz/h, for the isotope's tabulated quadrupole moment Q (Stone, IAEA, INDC(NDS)-0833, 2021). A site's number counts its element's sites in the structure's order.", "Spin–orbit coupling is left out, which can move the gradients at and beside Au and In. In our tests it moved some heavy elements' by next to nothing, and Bi's in Bi₂Se₃ by over half."], "caution": "Some of these results are doubtful; see the notes after them.", "structure": {"cell": {"a": 4.986, "b": 18.821, "c": 10.268}, "sites": [["Ba", "4a", 0, 0, 0], ["Ba", "4c", 0, 0.2001, 0.25], ["Au", "4c", 0, 0.5597, 0.25], ["In", "4c", 0, 0.4133, 0.25], ["In", "8f", 0, 0.1883, 0.6056], ["In", "8f", 0, 0.3546, 0.5274]], "relaxed_in": "r²SCAN", "starting_structure": "a calculated one from the Alexandria database"}, "values": {"sites": {"Ba1": {"Vzz_1e21_V_per_m2": 5.7, "asymmetry": 0.38, "isotope": "137Ba", "quadrupole_coupling_size_MHz": 32.5, "highest_NQR_line_MHz": 16.6}, "Ba2": {"Vzz_1e21_V_per_m2": -5.52, "asymmetry": 0.88, "isotope": "137Ba", "quadrupole_coupling_size_MHz": 31.5, "highest_NQR_line_MHz": 17.7}, "Au": {"Vzz_1e21_V_per_m2": 36.3, "asymmetry": 0.16, "Vzz_axis": "along a", "isotope": "197Au", "quadrupole_coupling_size_MHz": 480, "highest_NQR_line_MHz": 241}, "In1": {"Vzz_1e21_V_per_m2": 9.95, "asymmetry": 0.3, "isotope": "115In", "quadrupole_coupling_size_MHz": 186, "highest_NQR_line_MHz": 30.7}, "In2": {"Vzz_1e21_V_per_m2": -9.07, "asymmetry": 0.7, "isotope": "115In", "quadrupole_coupling_size_MHz": 169, "highest_NQR_line_MHz": 27.0}, "In3": {"Vzz_1e21_V_per_m2": 6.58, "asymmetry": 0.02, "isotope": "115In", "quadrupole_coupling_size_MHz": 123, "highest_NQR_line_MHz": 20.5}}}, "ground_state": {"method": "r²SCAN", "program": "dft", "energy_above_hull_meV_per_atom": 49, "magnetic_order": "none"}, "notes_on_the_results": {"notes": ["By Löwdin's projections in the DFT code, Au's d orbitals hold 9.69 electrons, and dxy + dx²−y² − (dxz + dyz)/2 − dz² is −0.04, with z along the axis of Vzz. These counts move charge from anions to cations, so they compare only between sites with like neighbours, and to about 0.03 electron. A positive imbalance makes Vzz more positive, but uneven p orbitals, which aren't counted, often outweigh it.", "The gradient at Au is less sure than the known error says. Those of linear gold(I) were 11 to 38% too small, and those of square-planar gold(III) up to 1.9 mm/s off, most of all where the measured one is near zero.", "At Ba1, Ba2, In1, In2 and In3, a coarser mesh of k-points may change the gradient by up to a quarter, or by 0.04 × 10²¹ V/m² where it is small.", "Where the asymmetry is near 1, Vzz's sign and axis say little."]}, "run_times": {"this_property": ["r²SCAN single point with electric field gradients (16 atoms, 400 k-points): 3.1 min on 4 vCPUs (Intel Xeon).", "r²SCAN single point with electric field gradients on a coarser k-mesh as a check (16 atoms, 192 k-points): 59 s on 4 vCPUs (Intel Xeon).", "r²SCAN single point (16 atoms, 192 k-points): 23 s on 16 vCPUs (AMD EPYC).", "Together these used 23 vCPU-minutes."]}}